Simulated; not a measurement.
{"material": "amorphous SiO₂/largely crystalline HfO₂ with an oxide layer of 75% Ga and 25% Ge", "family": "dipole layers between amorphous silica and largely crystalline hafnia", "design": {"dopant": "Ge", "codopant": "Ga", "share": 75}, "added_cations_1e14_per_cm2": {"Ga": 5.44, "Ge": 1.81}, "method": "Learned potentials made this structure. NEP89 quenched the two films, and PET-MAD relaxed them, and then, with every mass set to 25 u, melted the middle of the stack at 5000 K, held it at 3200 K for 4.5 ps, cooled it to 1400 K in 9 ps and then to 100 K, and relaxed it. r²SCAN at 500 eV (PAW, Γ point, dipole correction) then relaxed it for up to 12 steps, towards 0.12 eV/Å. Atoms tagged 0 stayed where the potentials put them, and those tagged 2 moved as one body. The undoped stacks' and crystalline oxides' values were calculated beforehand in the DFT code, with the same PAW files. A threshold shift is the vacuum step of a blank, which is the same stack with a layer of HfO₂, less this stack's.", "check_against_measurements": "This method missed its check: for six elements, differences between mean shifts were 0.32 V off, where 0.25 was allowed and predicting no change gives 0.44. That supports a large change's direction, and not its size. The other quantities are unchecked. No measured shift was compared for Ga. No measured shift was compared for Ge.", "limits": "There is no silicon channel, gate metal or fixed charge, and the layer was put at the interface by hand. The potentials have no explicit long-range electrostatics. PET-MAD's energies favour large dipoles more than r²SCAN's do, so it probably exaggerates differences between layers. The slab's free faces can set its gap. The melt's height is fixed by an assumed volume for each oxide, which the added thickness mostly repeats.", "note": "This is one small glass. Its step scatters from glass to glass by 0.6 to 1.2 V, depending on the layer, so only the mean of many is a prediction. A state's shares are as the DFT code divides it among the atoms, and another division would give other shares.", "zero_of_the_shifts": "The blank only adds HfO₂ to HfO₂, which should shift nothing, yet its vacuum step lies 0.26 ± 0.05 V from that of the stack with no layer, for an unknown cause. So the zero of these shifts is unsure by about that much, and those from the blank were mostly more negative than the measured ones.", "threshold_shift_of_all_cells_V": {"mean": 0.175, "standard_error": 0.072, "cells": 128, "mean_from_the_stack_with_no_layer": 0.44}, "r2SCAN": {"vacuum_step_hafnia_less_silica_eV": -1.372, "slab_gap_eV": 4.011, "highest_filled_state_shares": {"O": 0.95, "Si": 0.0, "Hf": 0.05, "Ga": 0.0, "Ge": 0.0}, "lowest_empty_state_shares": {"O": 0.58, "Si": 0.07, "Hf": 0.11, "Ga": 0.2, "Ge": 0.05}, "threshold_shift_V": -0.198, "largest_force_left_eV_per_angstrom": 0.105, "dopants": {"Ga": {"effective_coordination_number": 3.98, "oxygen_bond_angstrom": 1.863, "share_of_its_oxygens_on_Si": 0.5, "share_of_its_oxygens_on_Hf": 0.56}, "Ge": {"effective_coordination_number": 3.88, "oxygen_bond_angstrom": 1.744, "share_of_its_oxygens_on_Si": 0.75, "share_of_its_oxygens_on_Hf": 0.38}}, "Si_O_Si_bridges": 40, "oxygens_on_one_Si": 16, "O_O_bonds": 0}, "structure_from_the_learned_potentials": {"cell_angstrom": [10.5, 10.5, 28.0], "elements": "O Si Si O O Si Si O O Si O O O O O O Si Si O O O O O Si O O O O O Si O O Si Si Si O O O O O Si O Si O O Si O Si O O O O O O Si Si Si O Si O Si O O O O O Si Si Si O O O O O O O Hf O O Hf Hf O Hf O Hf O O Hf O O O Hf O O Hf O Hf O O Hf O O O O Hf O O O Hf Hf O O O Hf O Hf O Hf O O O Hf O Hf O Hf O O O Hf O O Hf O O Hf O Hf O O O Hf O O Ga O Ge O O O O Ga Ge O O O O O O Ga Ga Ga Ga O O", "tags": "011101101001001000001100111100000101100011010011010001100011010011011000122121121211212112122221111211222212211222212111211221121211122122112122111111111111111111111", "positions_angstrom": [[3.617, 1.126, 7.295], [8.334, 0.79, 12.044], [8.465, 9.364, 14.405], [8.783, 0.946, 10.479], [2.63, 7.328, 5.468], [0.318, 4.762, 12.192], [3.517, 1.438, 11.38], [6.095, 4.151, 5.705], [4.243, 9.304, 16.167], [1.507, 3.139, 6.091], [9.418, 0.23, 5.922], [2.051, 8.562, 9.845], [2.141, 4.634, 5.852], [0.182, 6.115, 5.914], [6.417, 2.75, 9.889], [10.441, 2.784, 5.759], [6.279, 2.517, 5.896], [1.749, 6.162, 6.244], [7.219, 9.412, 6.774], [8.988, 1.961, 7.845], [9.598, 4.898, 13.399], [9.226, 1.802, 12.981], [2.459, 2.173, 5.194], [8.832, 9.543, 6.875], [6.851, 6.35, 13.204], [5.06, 8.316, 11.086], [8.201, 6.615, 10.758], [2.91, 7.629, 12.354], [9.32, 8.074, 6.479], [2.61, 7.685, 8.564], [4.846, 8.746, 6.235], [6.202, 2.205, 7.494], [6.778, 5.261, 6.696], [4.407, 8.039, 15.134], [9.443, 6.507, 6.85], [0.604, 0.467, 9.416], [6.833, 1.349, 12.13], [1.699, 2.822, 7.686], [9.465, 6.393, 8.482], [7.808, 2.2, 5.444], [0.77, 9.526, 10.318], [5.689, 5.93, 10.46], [3.26, 8.761, 6.012], [10.117, 8.34, 10.278], [5.09, 1.649, 5.179], [9.194, 1.832, 6.22], [3.052, 1.612, 9.828], [4.04, 8.826, 12.209], [9.324, 9.931, 8.373], [0.102, 5.775, 10.926], [3.969, 6.852, 8.878], [2.619, 8.9, 7.489], [6.53, 4.688, 8.196], [0.77, 10.24, 11.766], [6.231, 2.687, 11.476], [3.077, 2.262, 8.322], [6.088, 8.315, 7.141], [6.265, 6.781, 6.651], [9.648, 6.797, 10.074], [2.464, 2.018, 12.453], [3.602, 1.123, 5.664], [4.668, 2.53, 11.696], [8.343, 5.433, 6.351], [1.749, 6.509, 7.852], [9.21, 7.96, 14.346], [8.404, 9.897, 12.855], [5.746, 3.326, 8.573], [9.553, 0.87, 9.025], [5.218, 7.348, 9.81], [5.972, 8.356, 8.774], [3.092, 10.142, 5.161], [4.138, 3.494, 8.422], [9.416, 7.155, 17.836], [0.173, 8.16, 20.815], [0.222, 9.912, 22.77], [8.747, 1.492, 17.83], [1.588, 9.91, 21.295], [4.121, 9.806, 18.867], [9.25, 10.263, 15.598], [6.836, 2.903, 21.314], [0.245, 8.171, 18.741], [5.425, 1.158, 20.825], [6.125, 5.314, 14.734], [6.054, 4.639, 17.013], [9.428, 4.654, 22.406], [4.463, 1.224, 14.339], [8.28, 9.908, 22.835], [7.657, 3.046, 17.034], [4.047, 2.979, 18.95], [7.948, 4.653, 21.027], [8.017, 5.839, 15.597], [6.836, 6.404, 21.313], [3.023, 9.908, 22.829], [8.282, 6.407, 22.835], [1.587, 2.909, 21.292], [6.346, 1.02, 16.879], [5.421, 8.208, 18.751], [1.599, 5.284, 13.054], [2.236, 3.046, 15.562], [6.84, 9.905, 21.309], [1.405, 10.013, 19.188], [3.719, 1.235, 17.216], [5.466, 2.903, 22.786], [5.421, 4.653, 20.827], [1.586, 6.41, 21.295], [2.702, 8.16, 21.011], [0.616, 5.943, 15.885], [7.951, 8.155, 21.022], [9.426, 8.156, 22.405], [4.884, 4.842, 18.638], [1.424, 6.524, 19.016], [5.422, 8.149, 20.826], [8.281, 2.903, 22.839], [9.428, 1.157, 22.404], [5.467, 6.402, 22.786], [2.681, 10.02, 17.53], [0.171, 4.659, 20.814], [5.239, 1.284, 18.727], [1.076, 0.947, 17.058], [6.648, 10.112, 19.14], [0.224, 2.909, 22.771], [2.496, 2.827, 17.498], [8.622, 4.417, 17.935], [4.17, 4.657, 22.407], [5.466, 9.906, 22.776], [2.089, 6.383, 17.068], [4.1, 6.837, 18.208], [2.705, 1.158, 21.009], [6.601, 2.79, 18.986], [4.17, 8.156, 22.407], [9.418, 9.747, 18.59], [6.467, 6.318, 19.194], [10.432, 1.093, 18.785], [2.701, 4.662, 21.011], [0.222, 6.407, 22.772], [7.84, 10.05, 17.356], [0.176, 1.163, 20.813], [4.171, 1.156, 22.406], [3.151, 4.722, 17.431], [9.39, 2.714, 15.639], [7.953, 1.156, 21.019], [7.804, 6.167, 17.566], [3.024, 2.909, 22.822], [3.024, 6.41, 22.826], [9.654, 6.279, 14.871], [3.732, 10.357, 11.753], [2.971, 6.23, 13.447], [0.356, 3.256, 11.709], [6.987, 9.625, 15.144], [4.345, 5.216, 13.71], [4.695, 8.796, 13.712], [0.65, 1.5, 12.408], [6.985, 5.744, 11.617], [7.036, 3.988, 12.055], [6.969, 8.22, 17.475], [2.98, 7.163, 15.058], [1.57, 8.397, 17.125], [5.484, 6.994, 15.617], [7.063, 3.441, 14.879], [2.793, 1.882, 14.328], [10.441, 1.215, 15.552], [8.701, 3.311, 14.016], [5.458, 0.23, 15.376], [1.098, 0.971, 14.204], [1.195, 2.696, 19.049]]}, "structure_after_r2SCAN": {"cell_angstrom": [10.5, 10.5, 28.0], "elements": "O Si Si O O Si Si O O Si O O O O O O Si Si O O O O O Si O O O O O Si O O Si Si Si O O O O O Si O Si O O Si O Si O O O O O O Si Si Si O Si O Si O O O O O Si Si Si O O O O O O O Hf O O Hf Hf O Hf O Hf O O Hf O O O Hf O O Hf O Hf O O Hf O O O O Hf O O O Hf Hf O O O Hf O Hf O Hf O O O Hf O Hf O Hf O O O Hf O O Hf O O Hf O Hf O O O Hf O O Ga O Ge O O O O Ga Ge O O O O O O Ga Ga Ga Ga O O", "tags": "011101101001001000001100111100000101100011010011010001100011010011011000122121121211212112122221111211222212211222212111211221121211122122112122111111111111111111111", "positions_angstrom": [[3.617, 1.126, 7.295], [8.311, 0.888, 12.007], [8.422, 9.538, 14.359], [8.792, 1.016, 10.456], [2.63, 7.328, 5.468], [0.293, 4.868, 12.156], [3.523, 1.526, 11.356], [6.095, 4.151, 5.705], [4.203, 9.497, 16.108], [1.507, 3.139, 6.091], [9.418, 0.23, 5.922], [2.06, 8.59, 9.833], [2.141, 4.634, 5.852], [0.182, 6.115, 5.914], [6.432, 2.754, 9.882], [10.441, 2.784, 5.759], [6.279, 2.517, 5.896], [1.749, 6.162, 6.244], [7.219, 9.412, 6.774], [8.988, 1.961, 7.845], [9.528, 5.049, 13.295], [9.175, 1.919, 12.943], [2.459, 2.173, 5.194], [8.832, 9.543, 6.875], [6.803, 6.454, 13.148], [5.024, 8.334, 11.073], [8.222, 6.693, 10.754], [2.839, 7.781, 12.33], [9.32, 8.074, 6.479], [2.61, 7.685, 8.564], [4.846, 8.746, 6.235], [6.202, 2.205, 7.494], [6.778, 5.261, 6.696], [4.369, 8.216, 15.091], [9.443, 6.507, 6.85], [0.61, 0.494, 9.375], [6.798, 1.411, 12.113], [1.699, 2.822, 7.686], [9.465, 6.393, 8.482], [7.808, 2.2, 5.444], [0.789, 9.573, 10.301], [5.712, 5.955, 10.435], [3.26, 8.761, 6.012], [10.129, 8.397, 10.255], [5.09, 1.649, 5.179], [9.194, 1.832, 6.22], [3.04, 1.63, 9.815], [4.014, 8.924, 12.167], [9.324, 9.931, 8.373], [0.141, 5.852, 10.87], [3.969, 6.852, 8.878], [2.619, 8.9, 7.489], [6.53, 4.688, 8.196], [0.79, 10.321, 11.735], [6.222, 2.758, 11.452], [3.077, 2.262, 8.322], [6.088, 8.315, 7.141], [6.265, 6.781, 6.651], [9.663, 6.857, 10.048], [2.434, 2.125, 12.369], [3.602, 1.123, 5.664], [4.653, 2.654, 11.659], [8.343, 5.433, 6.351], [1.749, 6.509, 7.852], [9.15, 8.133, 14.38], [8.412, 9.991, 12.787], [5.746, 3.326, 8.573], [9.552, 0.879, 9.007], [5.207, 7.364, 9.806], [5.972, 8.356, 8.774], [3.092, 10.142, 5.161], [4.138, 3.494, 8.422], [9.318, 7.506, 17.612], [0.034, 8.48, 20.672], [0.082, 10.231, 22.627], [8.637, 1.786, 17.728], [1.448, 10.229, 21.152], [3.995, 10.109, 18.751], [9.185, 10.494, 15.521], [6.697, 3.222, 21.171], [0.135, 8.488, 18.59], [5.286, 1.477, 20.682], [6.02, 5.457, 14.686], [5.948, 4.885, 16.884], [9.289, 4.973, 22.263], [4.374, 1.367, 14.228], [8.141, 10.227, 22.693], [7.597, 3.353, 16.946], [3.936, 3.266, 18.809], [7.808, 4.972, 20.884], [7.951, 5.964, 15.501], [6.697, 6.723, 21.17], [2.884, 10.227, 22.687], [8.143, 6.727, 22.692], [1.448, 3.228, 21.15], [6.25, 1.268, 16.753], [5.294, 8.507, 18.609], [1.538, 5.414, 13.052], [2.214, 3.317, 15.409], [6.7, 10.224, 21.166], [1.299, 10.318, 19.042], [3.617, 1.511, 17.082], [5.327, 3.223, 22.643], [5.282, 4.972, 20.684], [1.447, 6.729, 21.152], [2.563, 8.48, 20.868], [0.546, 6.114, 15.792], [7.812, 8.474, 20.879], [9.287, 8.475, 22.262], [4.784, 5.126, 18.509], [1.274, 6.826, 18.903], [5.283, 8.468, 20.684], [8.142, 3.222, 22.696], [9.289, 1.476, 22.261], [5.328, 6.721, 22.643], [2.58, 10.3, 17.393], [0.032, 4.978, 20.671], [5.128, 1.573, 18.584], [0.981, 1.238, 16.931], [6.524, 10.408, 19.016], [0.084, 3.228, 22.628], [2.402, 3.122, 17.359], [8.504, 4.742, 17.879], [4.03, 4.976, 22.265], [5.326, 10.225, 22.634], [1.974, 6.645, 16.979], [3.976, 7.125, 18.1], [2.566, 1.477, 20.866], [6.483, 3.088, 18.85], [4.03, 8.476, 22.265], [9.306, 10.058, 18.508], [6.353, 6.622, 19.046], [10.339, 1.403, 18.652], [2.561, 4.981, 20.869], [0.083, 6.727, 22.629], [7.757, 10.329, 17.26], [0.036, 1.482, 20.671], [4.032, 1.475, 22.263], [3.068, 5.008, 17.299], [9.325, 2.976, 15.529], [7.814, 1.475, 20.876], [7.712, 6.485, 17.422], [2.885, 3.228, 22.679], [2.885, 6.73, 22.684], [9.583, 6.423, 14.782], [3.759, 10.452, 11.698], [2.89, 6.391, 13.42], [0.321, 3.357, 11.684], [6.933, 9.842, 15.038], [4.269, 5.383, 13.651], [4.669, 8.933, 13.662], [0.624, 1.596, 12.337], [7.008, 5.814, 11.591], [7.075, 4.046, 12.009], [6.859, 8.525, 17.366], [2.936, 7.352, 15.012], [1.483, 8.671, 17.004], [5.461, 7.178, 15.562], [6.96, 3.595, 14.783], [2.731, 2.077, 14.246], [10.344, 1.461, 15.433], [8.59, 3.479, 13.888], [5.409, 0.424, 15.266], [1.05, 1.152, 14.145], [1.082, 3.009, 18.902]]}, "run_times": ["melt and quench of 2 cells with the learned potential PET-MAD, 64 runs (165 atoms): 2,608 to 5,691 s each on 4 vCPUs (AMD EPYC, Intel Xeon).", "r²SCAN relaxation, 128 runs (165 atoms): 103 to 816 s each on 16 vCPUs (AMD EPYC, Intel Xeon).", "HSE06 single point, 4 runs (165 atoms): 396 to 759 s each on 16 vCPUs (AMD EPYC)."]}